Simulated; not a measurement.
{"film": "amorphous InGaZnO₄ (cooled at 3 K/ps)", "defect": "one added H", "series": "Added H atoms in amorphous InGaZnO₄ (cooled at 3 K/ps), from site to site", "method": "Plane-wave PAW DFT in our DFT code, at the one k-point (¼, ¼, ¼) and at the film's own fixed lattice. r²SCAN found the structures, with the middle of a smooth cutoff at 330 eV in the searches and then at 540 eV. HSE06, DD-PBE0 and HISS are single points at those structures, at 510 eV. DD-PBE0 has 1/ε∞ = 0.275 of exact exchange, by the film's calculated ε∞, and HISS is a double range-separated hybrid. An even number of electrons was relaxed without spin, and then tested for a lower magnetic state in r²SCAN, but in the hybrids only at saddles with a narrow gap. \"HSE06, relaxed\" is no single point, but has each structure converged again in HSE06. At each charge DFT relaxed starting structures about the site, and for a full shell that stayed there a learned potential proposed more. The lowest form at the site was taken, which needn't be the lowest in the cell. Where hops were searched, it then settled, step by step, into any lower minimum that it reaches with its electrons kept, either over less than 0.2 eV or, if that minimum is no hop away, by a way no higher than its lowest hop. Values are for the settled form unless they say otherwise. H was searched throughout one sphere, of radius 3.5 Å about an O, so its forms lie at different places. At +1 it's a hydroxyl. At −1 it was searched as H⁻ on metal, and separately as a hydroxyl beside two electrons that metals trap within 4.2 Å of the H, and a level takes the lower of those in each method unless it says otherwise. That second search mostly began by drawing two metals together as the O between them made way. It had no learned potential, hops or settling, so how fast its form arises is unknown, and charge 0 wasn't started from it. A formation energy has the Fermi level at the conduction edge, counts O from ½O₂ and H from ½H₂ at rest, and has Kumagai and Oba's correction for a charge's images. A level (q/q′) is the Fermi level at which those charges tie. Levels are counted from the same method's conduction edge in the perfect cell, with its atoms at rest, so a negative one is in the gap and a positive one in the band. That edge is at Γ, from a 2×2×2 mesh. Electrons that spread over more than a quarter of the atoms are the band's, and give no value. Atoms' shares and charges, lengths and harmonic wavenumbers are r²SCAN's. A free energy adds the ideal gas and three modes for each atom that comes or goes, and no other change in the film's vibrations or edges. To see whether the glass itself had relaxed, each full shell's form was undone, with any missing O put back in the best of up to 25 holes. A form one hop away wasn't, and may include such a gain. It's the end of one of the lowest few hops, and others may end lower. In, Ga and Zn count as bonded to O within 2.65, 2.35 and 2.5 Å, and to H within 2.45, 2.2 and 2.25. A bond to O is broken or made if it passes that by 0.15 Å on both sides. Coordinates are in Å from the O, the vacant site, the H or the middle of two H.", "film's_making": "The film is modelled by 8 cubic, periodic and stoichiometric cells of 168 atoms, with no surface and no hydrogen of their own. A learned potential cooled each from a melt, at 3 K/ps from 1,900 to 700 K, at no pressure. r²SCAN relaxed the cells to zero pressure, though a cube keeps a shear stress of about 1 GPa, and aged them: it put a vacancy (neutral, and +2) or a proton at each O, or a hydride beside each metal atom, relaxed, undid that and relaxed again, and kept any form that was over 0.04 eV lower with no O–O or metal–metal bond. A wider search can still find lower ones. A sputtered or ALD film isn't made so, and its structure may differ.", "known_errors": "At 34 sites r²SCAN's search was repeated with twice the effort and another seed. Of their 60 forms, 49 kept their energy within 0.05 eV. Seven came out lower, by up to 0.4 eV (about 30% of r²SCAN's gap), and four higher, by up to 0.75. Forms in five compositions were relaxed again in cells eight times as large, in r²SCAN at the lower cutoff and with no new search. Some bare vacancies then gave their electrons to the band, and fell by 0.4 to 1.5 eV (30% of r²SCAN's gap or more), so the small cell can hold forms that a film wouldn't. They were all three neutral ones whose filled level lay within 0.3 eV of the conduction edge, three of 13 from there to 0.7, and seven of nine at +1 within 0.6, but none of 13 deeper forms. With electrons kept at the defect, 39 levels moved by 0.05 eV (root mean square; 4% of that gap), and 81 formation energies by 0.06, but 20 others, in which more than five atoms move over 0.5 Å, by 0.18 (15%). At the same structures, 16 r²SCAN levels differed in VASP by 0.04 eV, and 40 formation energies by 0.07 (root mean squares; 3 and 5% of the gap). From each method's conduction edge, 29 levels lay on average 0.57 eV higher in r²SCAN than in the RPA with G₀W₀'s edge, and 0.40 higher in HSE06 (19 and 14% of G₀W₀'s gap). DD-PBE0's and HISS's differed from the RPA's by 2 and 5% of it (root mean squares), though their gaps are 17% wider. Those tests were made before the hydroxyl was searched at −1. With about twice the starts its energy stayed within 0.05 eV at 17 of 24 sites, fell at six, by up to 0.3 eV (about 25% of r²SCAN's gap), and rose at one, by 0.4. A site then also starts from the whole cell's other minima, which lowered about one in eight, by a median of 0.3 eV and up to 1.2. Others may be missed by as much. In cells eight times as large, 20 forms with two electrons trapped beside one H were relaxed again too. Five of the nine whose filled level lay over r²SCAN's conduction edge or within 0.3 eV of it gave them to the band, but none of 11 deeper ones. With their electrons kept, their levels moved by 0.05 eV (root mean square; 3% of r²SCAN's gap). With the hydroxyl, 13 r²SCAN levels differed in VASP by 0.02 eV (2% of the gap), and 11 lay on average 0.57 eV over the RPA's, HSE06's 0.36 over, DD-PBE0's 0.04 under and HISS's 0.06 over (19, 12, 1 and 2% of G₀W₀'s gap). The correction for images puts its whole charge at the H, which by a model of two point charges lowers its level by about 0.02 eV.", "lab_check": "We found no measured thermodynamic level or formation energy of this defect in an amorphous film, so those and their trends with composition are unchecked. r²SCAN and HSE06 make H a shallow donor in crystalline ZnO, In₂O₃ and β-Ga₂O₃, as H or muonium is observed to be, while DD-PBE0 and HISS put its (+1/−1) level 0.3 eV under β-Ga₂O₃'s conduction edge. In dense amorphous InGaZnO₄ each method makes the lowest H⁺ stabler than the lowest H⁻ up to the conduction edge, in all eight cells, and in HSE06 no neutral atom was stable at any of 58 sites, as measured carriers and muons imply. A hydroxyl beside two trapped electrons, which was searched after that check, is stabler than the cell's lowest H⁺ at the edge in one of them in DD-PBE0 and HISS, and in none in r²SCAN or HSE06. With no bar set, H⁻'s filled level there (at the 50 or so sites where it stood out from the valence band) was on average 27% shallower in HSE06 than a measured state that grows with H but may be OH's, and 3 to 6% deeper in HISS and DD-PBE0. Five of hydrogen's harmonic wavenumbers in crystalline ZnO and In₂O₃ were 5.3% from measured ones in r²SCAN (root mean square, with the stretches' anharmonicity taken out), which just misses our bar of 5%. HSE06's gap of amorphous InGaZnO₄ is 21% under measured ones, and DD-PBE0's and HISS's are 8 to 9% over.", "cell": {"atoms": "In24 Ga24 Zn24 O96", "side_Å": 12.86, "film's_density_g/cm³": 5.88}, "site": "cell 1, site 140, an O that was chosen at random, apart from its cell's others", "cell's_gap_eV": {"r²SCAN": 1.43, "HSE06": 2.54, "DD-PBE0": 3.48, "HISS": 3.46, "HSE06, relaxed": 2.58}, "calculated_static_permittivity_in_the_correction": 12.8, "charges": [{"charge": "+1", "starting_structures": "54, of which 7 went to another place or bonding", "hydrogen_is": "a hydroxyl", "hydrogen": [{"nearest_O_Å": 0.971, "next_O_Å": 2.18, "between_those_O_Å": 3.05, "nearest_O's_metals": "Zn at 1.97 Å (4 O), In at 2.12 Å (6 O)", "Bader_charge_e": 0.6}], "from_the_chosen_site_Å": 3.05, "film's_change": {"furthest_move": "Ga by 0.88 Å", "move_over_0.5_Å": "2 Ga, 1 O and 1 In", "bonds_broken": "1 In–O and 3 Ga–O", "bonds_made": "2 Ga–O and 1 Zn–O"}, "atoms_within_3.5_Å_xyz": "H 0.00 0.00 0.00; O 0.47 -0.85 0.01; O -0.72 1.74 1.09; O 0.00 1.16 -2.13; Zn 1.46 -0.93 1.71; In 1.31 -1.47 -1.83; Zn -1.84 0.33 -2.22; O 2.31 0.80 1.56; Ga 1.75 1.64 -1.77; Zn 1.14 2.37 1.47; Ga -0.84 0.91 2.81; O -2.33 -0.43 2.10; O -1.02 -1.41 -2.77; O 0.14 -0.66 3.25; O -3.35 0.00 -0.95; O -2.08 -2.79 0.10", "H's_wavenumbers_cm⁻¹": [3631, 961, 631], "formation_energy_eV": {"r²SCAN": -0.85, "HSE06": -0.75, "DD-PBE0": -0.39, "HISS": -0.54, "HSE06, relaxed": -0.71}, "of_which_the_images'_correction_in_r²SCAN_eV": 0.09}, {"charge": "0", "searched_without": "any start from the hydroxyl beside trapped electrons, which with one electron may be a form too, and the lowest", "starting_structures": "2, of which 2 gave electrons to the conduction band", "no_form": "r²SCAN found none here, and the hybrids weren't tried."}, {"charge": "−1", "searched_as": "H⁻ on metal", "starting_structures": "45, of which 6 went to another place or bonding and 9 gave electrons to the conduction band", "hydrogen_is": "H on metal", "hydrogen": [{"nearest_O_Å": 2.462, "its_metals": "Zn at 1.73 Å (3 O), Ga at 1.78 Å (4 O)", "Bader_charge_e": -0.44}], "from_the_chosen_site_Å": 4.45, "film's_change": {"furthest_move": "O by 0.88 Å", "move_over_0.5_Å": "3 O and 1 In", "bonds_broken": "1 In–O, 2 Ga–O and 1 Zn–O", "bonds_made": "5 In–O and 1 Ga–O"}, "atoms_within_3.5_Å_xyz": "H 0.00 0.00 0.00; Zn -0.58 -1.05 -1.25; Ga -0.57 1.29 1.09; O -1.41 1.93 -0.60; O 0.74 0.58 2.31; O -2.19 -1.56 -0.20; O 1.93 -0.22 -2.10; O 2.31 -1.76 0.44; Ga 2.95 -0.35 -0.58; O -1.56 -0.15 -2.73; O -2.22 0.94 2.06; O 1.65 2.60 -0.79; Zn -3.20 -0.08 0.62; Ga -1.57 1.63 -2.40; Zn 1.56 1.65 -2.45; O -0.34 3.11 1.31; O 0.19 -2.78 -1.95; Zn 2.56 1.06 1.96", "H's_wavenumbers_cm⁻¹": [1344, 938, 674], "highest_filled_Kohn–Sham_level_with_over_8%_on_H,_where_near_or_over_the_valence_edge_eV": {"r²SCAN": -1.02, "HSE06": -1.97, "DD-PBE0": -2.88, "HISS": -2.76, "HSE06, relaxed": -2.03}, "formation_energy_eV": {"r²SCAN": 1.33, "HSE06": 1.25, "DD-PBE0": 0.85, "HISS": 0.92, "HSE06, relaxed": 1.21}, "of_which_the_images'_correction_in_r²SCAN_eV": 0.11, "to_add_for_a_free_energy_eV": {"for its H, against 0.05 bar of H₂": {"100 °C": 0.3}}}, {"charge": "−1", "searched_as": "a hydroxyl beside two trapped electrons", "starting_structures": "96, of which 48 gave electrons to the conduction band, 6 trapped their charge elsewhere in the film and 16 went to another place or bonding", "hydrogen_is": "a hydroxyl", "hydrogen": [{"nearest_O_Å": 1.001, "next_O_Å": 1.63, "between_those_O_Å": 2.63, "nearest_O's_metals": "Ga at 1.84 Å (4 O), Zn at 2.00 Å (5 O)", "Bader_charge_e": 0.61}], "trapped_electrons": {"of_the_highest_filled_level": "In with 3 O has 23% (and gains 0.77 e), Ga with 4 O has 13% (and gains 0.37 e)", "closest_of_those_metals": "In–Ga at 2.62 Å, against 3.35 in the perfect film"}, "from_the_chosen_site_Å": 2.83, "film's_change": {"furthest_move": "Ga by 1.59 Å", "move_over_0.5_Å": "4 Ga, 9 O and 3 In", "bonds_broken": "5 In–O and 5 Ga–O", "bonds_made": "2 In–O and 4 Ga–O"}, "atoms_within_3.5_Å_xyz": "H 0.00 0.00 0.00; O -0.11 0.69 -0.71; O 0.20 -1.25 1.02; Ga -0.68 -0.37 -2.11; In 1.01 0.25 2.29; Zn 0.88 2.41 -0.50; Ga 0.98 -2.47 -0.14; O 0.00 -2.08 -1.75; O -2.48 -1.24 0.12; Ga -1.83 -1.04 1.80; O 1.57 2.04 1.34; O -1.07 0.42 2.67; O -2.49 0.13 -2.27; Zn -3.45 0.31 -0.40", "H's_wavenumbers_cm⁻¹": [2963, 1308, 871], "trapped_electrons'_Kohn–Sham_level_eV": {"r²SCAN": -0.28, "HSE06": -0.88, "DD-PBE0": -1.72, "HISS": -1.39, "HSE06, relaxed": -0.96}, "formation_energy_eV": {"r²SCAN": 0.76, "HSE06": 0.39, "DD-PBE0": 0.0, "HISS": 0.11, "HSE06, relaxed": 0.36}, "of_which_the_images'_correction_in_r²SCAN_eV": 0.09, "relaxed_at_+1,_in_r²SCAN_at_the_lower_cutoff": {"over_the_form_given_at_+1_eV": 1.34, "film's_furthest_atom_from_its_first_place_Å": 1.47}}], "level_(+1/−1)_from_the_conduction_edge_eV": {"r²SCAN": 0.8, "HSE06": 0.57, "DD-PBE0": 0.19, "HISS": 0.32, "HSE06, relaxed": 0.53}, "that_level_with_each_form_at_−1_eV": {"searched as H⁻ on metal": {"r²SCAN": 1.09, "HSE06": 1.0, "DD-PBE0": 0.62, "HISS": 0.73, "HSE06, relaxed": 0.96}, "searched as a hydroxyl beside two trapped electrons": {"r²SCAN": 0.8, "HSE06": 0.57, "DD-PBE0": 0.19, "HISS": 0.32, "HSE06, relaxed": 0.53}}, "stable_charge_at_the_conduction_edge,_before_any_hop": {"r²SCAN": "+1", "HSE06": "+1", "DD-PBE0": "+1", "HISS": "+1", "HSE06, relaxed": "+1"}, "those_methods_agree_on_it": true, "repeats": [{"method": "r²SCAN in VASP 6.6.1, with its usual PAW potentials (In_d, Ga_d, Zn, O and H), at 600 eV and at the same k-point and structures. Where a filled level lies within 0.5 eV of the conduction edge, the lower of a singlet and a triplet is taken. A charged cell's PBEsol start warns of BRMIX, as it begins from neutral atoms. The gases, the alignment, the gap and the edge are VASP's own, the last two from a run at Γ alone.", "cell's_gap_eV": 1.39, "formation_energy_by_charge,_with_the_first_form_at_−1_eV": {"+1": -0.79, "−1": 1.34}, "level_(+1/−1)_with_the_first_form_at_−1,_from_the_conduction_edge_eV": 1.06}], "notes": ["At charge +1, the film doesn't go back once the defect is undone, but in r²SCAN stays 0.09 eV over where it began.", "In the first form at −1, it settled outside the places or the bonding that were searched, and the values are for where it went.", "In the first form at −1, the film doesn't go back once the defect is undone, but in r²SCAN stays 0.12 eV over where it began.", "In the second form at −1, in r²SCAN, the highest filled level lies over the conduction edge or within 0.3 eV of it, so in a larger cell the band may take its electrons.", "In the second form at −1, a start whose charge was trapped further off, and so doesn't count as this defect's, lay 0.2 eV lower in the search.", "In the second form at −1, the film doesn't go back once the defect is undone, but in r²SCAN stays 1.27 eV over where it began."], "note_on_the_runs": "A run of rough relaxations has up to four, with the time of all and the steps of the longest.", "run_times": ["rough r²SCAN relaxations of a search, in our DFT code, 33 runs (168 to 169 atoms): 59 to 721 s each on 8 vCPUs (AMD EPYC).", "relaxations with a learned potential, and not DFT, 2 runs (169 atoms): 5 to 7 s each on one shared H100.", "r²SCAN relaxation and single point, in our DFT code, 7 runs (168 to 169 atoms): 165 to 294 s each on 8 vCPUs (AMD EPYC, Intel Xeon).", "single points in HSE06, DD-PBE0, HISS, with the search for lower states, in our DFT code, 3 runs (168 to 169 atoms): 38 to 66 s each on one H200.", "HSE06 relaxation and single point, in our DFT code, 3 runs (168 to 169 atoms): 23 to 28 s each on one H200.", "r²SCAN force constants by finite differences, in our DFT code, 3 runs (169 atoms): 268 to 454 s each on 8 vCPUs (AMD EPYC).", "the molecule H₂ in each method, in our DFT code (2 atoms): 149 s on 8 vCPUs (AMD EPYC).", "rough r²SCAN relaxations of a search, in our DFT code, 26 runs (168 to 169 atoms): 139 to 1,448 s each on 4 vCPUs (AMD EPYC, Intel Xeon).", "single points in HSE06, DD-PBE0, HISS, with the search for lower states, in our DFT code (169 atoms): 44 s on one H100.", "HSE06 relaxation and single point, in our DFT code (169 atoms): 31 s on one H100.", "single points in r²SCAN, HSE06, DD-PBE0, HISS, with the search for lower states, in our DFT code (168 atoms): 127 s on one H200.", "single points in HSE06, with the search for lower states, in our DFT code (168 atoms): 34 s on one H200."]}